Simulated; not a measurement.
{"molecule": "TiCpBr3", "what": "How tribromo(cyclopentadienyl)titanium ionises, takes up an electron and breaks into ions, in the gas", "formula": "C5H5Br3Ti", "ligands": {"Cp": "cyclopentadienyl"}, "about": "Each species is calculated as one molecule in vacuum, in its lowest form found. Molecules are chosen to fill series, and some have never been made.", "series": ["The ions of MCpBr3, in the gas", "The ions of TiBr3X, in the gas", "The ions of TiCpX3, in the gas", "The ions of TiCpBrₙ, in the gas", "Ions by the loss of Cp from MCpBr3, in the gas", "Ions by the loss of X from TiBr3X, in the gas", "Ions by the loss of Cp from TiCpX3, in the gas", "Ions by the loss of Cp from TiCpBrₙ, in the gas", "Ions by the loss of Br from MCpBr3, in the gas", "Ions by the loss of Br from TiBr3X, in the gas", "Ions by the loss of X from TiCpX3, in the gas", "Ions by the loss of Br from TiCpBrₙ, in the gas"], "method": {"program": "PySCF 2.15.1, with density fitting. Our own code converges most of its orbitals, by direct minimisation, moves the atoms, and does some of its sums in a faster order.", "structures": "Relaxed in ωB97X-D3(BJ) and def2-TZVP (def2-SVP on C and H past 12 atoms), with core potentials beyond Kr, and with diffuse s and p functions for an anion. Differences of its forces gave the harmonic vibrations. Hirshfeld's charges and spins rest on spherical, spin-restricted Hartree–Fock atoms in their ground configurations, with fractional fillings.", "search": "A neutral's shapes, conformers and spins were searched with the learned potential OrbMol-v2, and then with DFT. Each ion was relaxed in its likely spins, first in def2-SVP, from the neutral's structure, from forms that the potential proposed and, with up to 8 atoms, from stretched and bent ones. It's the lowest form that any start reached, even if its bonds changed. Other isomers weren't searched for, and may lie lower.", "energies": "Differences of single points on those structures, with all electrons and scalar relativity (X2C), in x2c-TZVPPall with diffuse s, p and d functions (on H, x2c-TZVPall with a diffuse s). Each electronic state is the lowest found in ωB97X-D3(BJ), and the other methods start from it. Open shells are unrestricted, and so is a singlet where that was found to lower it. The main method is ωB97M-V, whose VV10 term is added after convergence, and B2GP-PLYP is a double hybrid. Each species has the spin that is lowest in ωB97M-V, unless all three other functionals put another lower. PBE0, and r²SCAN more so, tend to spread a hole or an extra electron too widely, which makes such ions too stable. An anion counts only if it holds its electron, in ωB97M-V and at its own structure, since the energy of one that doesn't depends on the basis.", "shared_terms": "Every method's value includes the same spin–orbit shift, from two-component X2C with Boettger's screening, in a split-valence basis, with 30% exact and 70% non-collinear Slater exchange, whose spin part is scaled where a transition metal's spin would otherwise change. In tests that scaling itself lowered a state by up to 0.14 eV (2% of an ionisation energy), and which states had it isn't recorded. The shift can also miss much of a degenerate level's lowering, which matters most in small radicals of heavy metals. Adiabatic values and thresholds are for 0 K, with the same unscaled zero-point energies. Vertical ones have none. An affinity is positive where the anion lies below the neutral.", "neutrals_whose_search_was_refined_in_PBE0-D3(BJ)_in_dft": ["TiCpBr3", "TiBr3", "Cp", "TiCpBr2"]}, "checks_against_measurements": ["On 24 measured vertical ionisation energies of transition metals' compounds (d⁰ and d¹⁰ halides and oxides, metallocenes and two carbonyls), ωB97M-V is off by a mean of 0.22 eV (2.3%), which passes the limit of 5% that was set beforehand, as do its trends. It had no case like this one, so this counts as unchecked.", "On 23 measured adiabatic ionisation energies of transition metals' compounds (small oxides, carbonyls, Cp compounds and three monofluorides), ωB97M-V is off by a mean of 0.22 eV (2.9%), which passes the limit of 5% that was set beforehand, as do its trends. It had no case like this one, so this counts as unchecked.", "On 36 measured adiabatic electron affinities of transition metals' compounds (mostly oxides and carbonyls, with only two halides), ωB97M-V is off by a mean of 0.20 eV (9.8%), which passes the limit of 12% that was set beforehand, as do its trends. It had no case like this one, so this counts as unchecked.", "On 14 measured vertical detachment energies (two thirds of them of metal halides' closed-shell anions), ωB97M-V is off by a mean of 0.13 eV (2.7%), but that is too few to judge. It gave no value for 1 more. Its mean signed error is -2.0%, and its largest is 0.22 eV. Its differences between related molecules are 17% off, and 5 of the 5 that are clearly not zero have the right sign. The other methods' mean errors are PBE0-D3(BJ) 11.1% on 14, r²SCAN-D4 15.0% on 14, B2GP-PLYP-D3(BJ) 5.4% on 14, CCSD(T) 1.2% on 14.", "On 16 measured thresholds of dissociative ionisation (of halomethanes, three hydrides and three carbonyls), ωB97M-V is off by a mean of 0.25 eV (2.1%), which passes the limit of 3% that was set beforehand, as do its trends. It had no case like this one, so this counts as unchecked.", "Vertical affinities and the other thresholds have no check of their own."], "check_of_the_search": "120 of these molecules, of up to 25 atoms, were drawn at random and calculated again from other starts, with twice the search. Of 63 main-group ones, 59 kept their ionisation energies and adiabatic affinity within 0.05 eV (about 0.5% of an ionisation energy), and in 1 a value changed by over 0.2 eV or only one search found the ion. Of 57 with a transition metal, 54 kept their ionisation energies and adiabatic affinity within 0.05 eV (about 0.5% of an ionisation energy), and in none a value changed by over 0.2 eV or only one search found the ion.", "check_in_a_second_code": "Psi4 1.11 repeated ωB97M-V's single points for 56 small molecules drawn at random, from its own first guess and with no search for the electronic state. Of 99 adiabatic ionisation energies and affinities, 88 agree within 0.02 eV (about 0.2% of an ionisation energy, or 1% of an affinity), and 9 differ by over 0.1 eV. In 8 of those Psi4's total energies are the higher, as they would be if it stopped in a higher state. The median difference is 0.3 meV. ", "doubts": ["For 53 smaller compounds of Ti(IV), ωB97M-V's adiabatic affinities were a median 0.24 eV (14%) above CCSD(T)'s, its covalent bond energies 0.31 eV (8%) below, and its thresholds of attachment 0.37 eV (15%) below. The double hybrid's medians were within about 0.1 eV.", "Some of these results are doubtful; see the notes after them."], "ionisation": {"vertical_ionisation_energy": {"eV": {"ωB97M-V": 9.41, "PBE0-D3(BJ)": 9.08, "r²SCAN-D4": 8.91, "B2GP-PLYP-D3(BJ)": 9.2}, "agreement": "They agree on its sign, and span 0.50 eV (5% of ωB97M-V's).", "of_which_eV": {"spin–orbit": -0.05}}, "adiabatic_ionisation_energy": {"eV": {"ωB97M-V": 9.24, "PBE0-D3(BJ)": 9.11, "r²SCAN-D4": 9.14, "B2GP-PLYP-D3(BJ)": 9.24}, "agreement": "They agree on its sign, and span 0.13 eV (1% of ωB97M-V's).", "of_which_eV": {"zero-point": -0.01, "spin–orbit": -0.02}}, "the_ion's_relaxation_from_the_neutral's_structure_in_ωB97M-V_eV": -0.19, "the_orbital_that_is_emptied_in_ωB97M-V": {"percent_on": {"Br 4p": 59, "C 2p": 36}, "rms_radius_Å": 2.5, "without_that_electron_it_is_a": "doublet"}}, "attachment": {"vertical_electron_affinity": {"eV": {"ωB97M-V": 2.14, "PBE0-D3(BJ)": 1.9, "r²SCAN-D4": 1.61, "B2GP-PLYP-D3(BJ)": 1.54}, "agreement": "They agree on its sign, and span 0.60 eV (28% of ωB97M-V's).", "of_which_eV": {"spin–orbit": 0.0}}, "adiabatic_electron_affinity": {"eV": {"ωB97M-V": 2.64, "PBE0-D3(BJ)": 2.35, "r²SCAN-D4": 2.09, "B2GP-PLYP-D3(BJ)": 1.99}, "agreement": "They agree on its sign, and span 0.65 eV (25% of ωB97M-V's).", "of_which_eV": {"zero-point": 0.05, "spin–orbit": -0.01}}, "anion's_vertical_detachment_energy": {"eV": {"ωB97M-V": 2.89, "PBE0-D3(BJ)": 2.59, "r²SCAN-D4": 2.25, "B2GP-PLYP-D3(BJ)": 2.21}, "agreement": "They agree on its sign, and span 0.68 eV (24% of ωB97M-V's).", "of_which_eV": {"spin–orbit": -0.01}}, "the_ion's_relaxation_from_the_neutral's_structure_in_ωB97M-V_eV": -0.44, "the_extra_electron's_orbital_in_the_relaxed_anion_in_ωB97M-V": {"percent_on": {"Ti 3d": 73, "Br 4p": 17, "C 2p": 4, "beyond the free atoms' filled and partly filled shells": 6}, "rms_radius_Å": 1.5, "without_that_electron_it_is_a": "singlet"}}, "breaking": {"a_threshold_is": "The least energy that an electron has to bring, for two parts at rest in their lowest forms. An ion can appear later than that, since no barrier or rate of breaking is calculated, and attachment happens only at the molecule's resonances, which aren't calculated either. A negative threshold means that the step gives out energy. To break a bond into neutrals or an ion pair, an electron usually has to excite the molecule first, which can take several eV more than the energy given. Only the breaks that are listed were calculated, and another, such as one within a ligand or the loss of H2 or HX, may need less.", "breaks": [{"parts": [{"species": "TiBr3", "name": "titanium tribromide", "spins": {"TiBr3": "doublet", "TiBr3⁺": "singlet", "TiBr3⁻": "triplet"}, "in_ωB97M-V_eV": {"adiabatic ionisation energy": 8.94, "adiabatic electron affinity": 2.45}}, {"species": "Cp", "name": "cyclopentadienyl radical", "spins": {"Cp": "doublet", "Cp⁺": "triplet", "Cp⁻": "singlet"}, "in_ωB97M-V_eV": {"adiabatic ionisation energy": 8.32, "adiabatic electron affinity": 1.78}}], "thresholds": [{"bond dissociation energy at 0 K": "TiCpBr3 → TiBr3 + Cp", "eV": {"ωB97M-V": 2.99, "PBE0-D3(BJ)": 3.14, "r²SCAN-D4": 3.23, "B2GP-PLYP-D3(BJ)": 3.65}, "agreement": "They agree on its sign, and span 0.66 eV (22% of ωB97M-V's).", "of_which_eV": {"zero-point": -0.22, "spin–orbit": 0.0}}, {"dissociative ionisation": "e⁻ + TiCpBr3 → TiBr3⁺ + Cp + 2 e⁻", "eV": {"ωB97M-V": 11.94, "PBE0-D3(BJ)": 11.82, "r²SCAN-D4": 11.6, "B2GP-PLYP-D3(BJ)": 11.95}, "agreement": "They agree on its sign, and span 0.35 eV (3% of ωB97M-V's).", "of_which_eV": {"zero-point": -0.2, "spin–orbit": -0.01}, "dissociation_energy_of_TiCpBr3⁺_into_these_in_ωB97M-V_eV": 2.7}, {"dissociative ionisation": "e⁻ + TiCpBr3 → TiBr3 + Cp⁺ + 2 e⁻", "eV": {"ωB97M-V": 11.31, "PBE0-D3(BJ)": 11.38, "r²SCAN-D4": 11.42, "B2GP-PLYP-D3(BJ)": 11.84}, "agreement": "They agree on its sign, and span 0.53 eV (5% of ωB97M-V's).", "of_which_eV": {"zero-point": -0.14, "spin–orbit": 0.0}, "dissociation_energy_of_TiCpBr3⁺_into_these_in_ωB97M-V_eV": 2.07}, {"dissociative attachment": "e⁻ + TiCpBr3 → TiBr3⁻ + Cp", "eV": {"ωB97M-V": 0.55, "PBE0-D3(BJ)": 0.88, "r²SCAN-D4": 1.19, "B2GP-PLYP-D3(BJ)": 1.47}, "agreement": "They agree on its sign, and span 0.92 eV (167% of ωB97M-V's).", "of_which_eV": {"zero-point": -0.24, "spin–orbit": 0.01}, "dissociation_energy_of_TiCpBr3⁻_into_these_in_ωB97M-V_eV": 3.18}, {"dissociative attachment": "e⁻ + TiCpBr3 → TiBr3 + Cp⁻", "eV": {"ωB97M-V": 1.21, "PBE0-D3(BJ)": 1.41, "r²SCAN-D4": 1.54, "B2GP-PLYP-D3(BJ)": 1.81}, "agreement": "They agree on its sign, and span 0.60 eV (50% of ωB97M-V's).", "of_which_eV": {"zero-point": -0.22, "spin–orbit": 0.0}, "dissociation_energy_of_TiCpBr3⁻_into_these_in_ωB97M-V_eV": 3.85}, {"ion pair": "e⁻ + TiCpBr3 → TiBr3⁻ + Cp⁺ + e⁻", "eV": {"ωB97M-V": 8.87, "PBE0-D3(BJ)": 9.13, "r²SCAN-D4": 9.39, "B2GP-PLYP-D3(BJ)": 9.65}, "agreement": "They agree on its sign, and span 0.78 eV (9% of ωB97M-V's).", "of_which_eV": {"zero-point": -0.16, "spin–orbit": 0.01}}]}, {"parts": [{"species": "TiCpBr2", "name": "dibromo(cyclopentadienyl)titanium", "spins": {"TiCpBr2": "doublet", "TiCpBr2⁺": "singlet", "TiCpBr2⁻": "triplet"}, "in_ωB97M-V_eV": {"adiabatic ionisation energy": 7.85, "adiabatic electron affinity": 1.78}}, {"species": "Br", "name": "bromine atom", "spins": {"Br": "doublet", "Br⁺": "triplet", "Br⁻": "singlet"}, "in_ωB97M-V_eV": {"adiabatic ionisation energy": 11.71, "adiabatic electron affinity": 3.23}}], "thresholds": [{"bond dissociation energy at 0 K": "TiCpBr3 → TiCpBr2 + Br", "eV": {"ωB97M-V": 2.64, "PBE0-D3(BJ)": 2.92, "r²SCAN-D4": 3.22, "B2GP-PLYP-D3(BJ)": 3.31}, "agreement": "They agree on its sign, and span 0.67 eV (25% of ωB97M-V's).", "of_which_eV": {"zero-point": -0.05, "spin–orbit": -0.15}}, {"dissociative ionisation": "e⁻ + TiCpBr3 → TiCpBr2⁺ + Br + 2 e⁻", "eV": {"ωB97M-V": 10.48, "PBE0-D3(BJ)": 10.57, "r²SCAN-D4": 10.66, "B2GP-PLYP-D3(BJ)": 10.64}, "agreement": "They agree on its sign, and span 0.18 eV (2% of ωB97M-V's).", "of_which_eV": {"zero-point": -0.04, "spin–orbit": -0.15}, "dissociation_energy_of_TiCpBr3⁺_into_these_in_ωB97M-V_eV": 1.24}, {"dissociative ionisation": "e⁻ + TiCpBr3 → TiCpBr2 + Br⁺ + 2 e⁻", "eV": {"ωB97M-V": 14.35, "PBE0-D3(BJ)": 14.67, "r²SCAN-D4": 15.03, "B2GP-PLYP-D3(BJ)": 14.98}, "agreement": "They agree on its sign, and span 0.68 eV (5% of ωB97M-V's).", "of_which_eV": {"zero-point": -0.05, "spin–orbit": -0.2}, "dissociation_energy_of_TiCpBr3⁺_into_these_in_ωB97M-V_eV": 5.11}, {"dissociative attachment": "e⁻ + TiCpBr3 → TiCpBr2⁻ + Br", "eV": {"ωB97M-V": 0.86, "PBE0-D3(BJ)": 1.28, "r²SCAN-D4": 1.68, "B2GP-PLYP-D3(BJ)": 1.81}, "agreement": "They agree on its sign, and span 0.95 eV (110% of ωB97M-V's).", "of_which_eV": {"zero-point": -0.11, "spin–orbit": -0.14}, "dissociation_energy_of_TiCpBr3⁻_into_these_in_ωB97M-V_eV": 3.5}, {"dissociative attachment": "e⁻ + TiCpBr3 → TiCpBr2 + Br⁻", "eV": {"ωB97M-V": -0.6, "PBE0-D3(BJ)": -0.35, "r²SCAN-D4": -0.11, "B2GP-PLYP-D3(BJ)": 0.08}, "agreement": "They disagree on its sign, and span 0.68 eV (113% of ωB97M-V's).", "of_which_eV": {"zero-point": -0.05, "spin–orbit": 0.01}, "dissociation_energy_of_TiCpBr3⁻_into_these_in_ωB97M-V_eV": 2.04}, {"ion pair": "e⁻ + TiCpBr3 → TiCpBr2⁺ + Br⁻ + e⁻", "eV": {"ωB97M-V": 7.25, "PBE0-D3(BJ)": 7.31, "r²SCAN-D4": 7.33, "B2GP-PLYP-D3(BJ)": 7.41}, "agreement": "They agree on its sign, and span 0.16 eV (2% of ωB97M-V's).", "of_which_eV": {"zero-point": -0.04, "spin–orbit": 0.0}}]}], "notes": ["In ωB97M-V the lowest dissociative ionisation here is e⁻ + TiCpBr3 → TiCpBr2⁺ + Br + 2 e⁻, at 10.48 eV. It's the lowest in the other methods too.", "In ωB97M-V the lowest dissociative attachment here is e⁻ + TiCpBr3 → TiCpBr2 + Br⁻, at -0.60 eV. It's the lowest in the other methods too."]}, "structures": [{"species": "TiCpBr3", "spin": "singlet", "in_ωB97X-D3(BJ)": {"parts": [{"part": "Ti", "count": 1, "Hirshfeld_charge_e": 0.29}, {"part": "Cp", "count": 1, "distances_Å": {"Ti–C": [2.314, 2.321, 2.327, 2.331, 2.332]}, "Hirshfeld_charge_e": 0.17}, {"part": "Br", "count": 3, "distances_Å": {"Ti–Br": 2.356}, "Hirshfeld_charge_e": -0.15}], "angles_degrees": {"Br–Ti–Br": [103, 104], "Br–Ti–Cp": [115, 116]}, "zero_point_energy_eV": 2.435, "atoms_Å": "Ti 0.000 0.000 0.000; C 0.738 1.321 1.751; C -0.285 0.484 2.264; C -1.487 0.804 1.591; C -1.215 1.863 0.682; C 0.156 2.188 0.789; H 1.794 1.277 2.016; H -0.155 -0.306 3.001; H -2.444 0.297 1.710; H -1.928 2.308 -0.010; H 0.686 2.932 0.198; Br -1.805 -0.522 -1.420; Br 0.713 -2.110 0.771; Br 1.711 0.628 -1.493"}}, {"species": "TiCpBr3⁺", "spin": "doublet", "⟨S²⟩_in_ωB97M-V": 0.76, "starts_relaxed": {"by the learned potential": 24, "by DFT": 3}, "in_ωB97X-D3(BJ)": {"parts": [{"part": "Ti", "count": 1, "Hirshfeld_charge_e": 0.35, "Hirshfeld_spin": -0.02}, {"part": "Cp", "count": 1, "distances_Å": {"Ti–C": [2.289, 2.289, 2.298, 2.298, 2.312]}, "Hirshfeld_charge_e": 0.41, "Hirshfeld_spin": 0.02}, {"part": "Br", "count": 1, "distances_Å": {"Ti–Br": 2.288}, "Hirshfeld_charge_e": -0.01, "Hirshfeld_spin": 0.01}, {"part": "Br", "count": 2, "distances_Å": {"Ti–Br": 2.429}, "Hirshfeld_charge_e": 0.12, "Hirshfeld_spin": 0.5}], "angles_degrees": {"Br–Ti–Br": [72, 108, 109], "Br–Ti–Cp": [119, 120]}, "zero_point_energy_eV": 2.426, "atoms_Å": "Ti 0.000 0.000 0.000; C 0.368 0.697 2.173; C -1.024 0.483 2.000; C -1.494 1.402 1.021; C -0.390 2.178 0.585; C 0.762 1.739 1.295; H 1.028 0.125 2.827; H -1.625 -0.268 2.515; H -2.515 1.477 0.645; H -0.417 2.953 -0.183; H 1.776 2.124 1.175; Br -0.981 0.245 -2.052; Br 0.043 -2.363 0.560; Br 2.273 -0.789 -0.327"}}, {"species": "TiCpBr3⁻", "spin": "doublet", "⟨S²⟩_in_ωB97M-V": 0.75, "starts_relaxed": {"by the learned potential": 24, "by DFT": 2}, "in_ωB97X-D3(BJ)": {"parts": [{"part": "Ti", "count": 1, "Hirshfeld_charge_e": 0.22, "Hirshfeld_spin": 0.86}, {"part": "Cp", "count": 1, "distances_Å": {"Ti–C": [2.318, 2.332, 2.335, 2.396, 2.4]}, "Hirshfeld_charge_e": -0.2, "Hirshfeld_spin": 0.04}, {"part": "Br", "count": 2, "distances_Å": {"Ti–Br": 2.497}, "Hirshfeld_charge_e": -0.35, "Hirshfeld_spin": 0.04}, {"part": "Br", "count": 1, "distances_Å": {"Ti–Br": 2.473}, "Hirshfeld_charge_e": -0.33, "Hirshfeld_spin": 0.02}], "angles_degrees": {"Br–Ti–Br": [101, 103], "Br–Ti–Cp": [113, 114, 122]}, "zero_point_energy_eV": 2.383, "atoms_Å": "Ti 0.000 0.000 0.000; C 0.095 2.176 -1.009; C -0.677 2.293 0.162; C -1.821 1.456 0.022; C -1.760 0.840 -1.254; C -0.560 1.264 -1.882; H 1.073 2.623 -1.178; H -0.403 2.847 1.058; H -2.575 1.278 0.788; H -2.460 0.103 -1.643; H -0.175 0.912 -2.839; Br 2.416 -0.127 -0.618; Br -0.733 -2.317 -0.458; Br 0.145 0.044 2.487"}}], "notes_on_the_results": {"doubts": ["ωB97M-V lies 0.42 eV outside the other functionals' range for e⁻ + TiCpBr3 → TiCpBr2⁻ + Br (and over 0.3 eV for 2 more thresholds), so the main value is unsure. In smaller compounds of transition metals where it did so, CCSD(T) usually lay towards the others.", "In r²SCAN-D4 the adiabatic ionisation energy is above the vertical one, by up to 0.21 eV in electronic energy, which a method's own lowest structures and states couldn't give. These are single points on ωB97X-D3(BJ)'s, so at least one of the two values is poor there."]}, "run_times": ["ωB97X-D3(BJ) relaxations of a neutral species, with its vibrations, and its single points in four functionals and with spin–orbit coupling, and its ions at that structure, its Hartree–Fock orbitals and its dipole in small fields, in PySCF, 2 runs (13 to 14 atoms): 1,920 to 2,305 s each on 8 vCPUs (AMD EPYC).", "search over the ions' shapes, conformers and spins, with the learned potential OrbMol-v2, 4 runs (4 to 14 atoms): 19 to 76 s each on 4 vCPUs (AMD EPYC).", "ωB97X-D3(BJ) relaxations of a cation, with its vibrations, and its single points in four functionals and with spin–orbit coupling, in PySCF, 2 runs (13 to 14 atoms): 699 to 3,684 s each on 8 vCPUs (AMD EPYC).", "ωB97X-D3(BJ) relaxations of an anion, with its vibrations, and its single points in four functionals and with spin–orbit coupling, in PySCF, 2 runs (13 to 14 atoms): 2,431 to 4,259 s each on 8 vCPUs (AMD EPYC, Intel Xeon).", "ωB97X-D3(BJ) relaxations of a neutral species, with its vibrations, and its single points in four functionals and with spin–orbit coupling, and its ions at that structure, its Hartree–Fock orbitals and its dipole in small fields, in PySCF, 3 runs (1 to 10 atoms): 18 to 1,322 s each on 4 vCPUs (AMD EPYC).", "ωB97X-D3(BJ) relaxations of a cation, with its vibrations, and its single points in four functionals and with spin–orbit coupling, in PySCF, 3 runs (1 to 10 atoms): 17 to 954 s each on 4 vCPUs (AMD EPYC, Intel Xeon).", "ωB97X-D3(BJ) relaxations of an anion, with its vibrations, and its single points in four functionals and with spin–orbit coupling, in PySCF, 3 runs (1 to 10 atoms): 22 to 2,276 s each on 4 vCPUs (AMD EPYC)."]}